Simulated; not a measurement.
{"material": "amorphous Hf₇₅Si₉Zr₉Ta₇ oxide", "family": "optical oxide films and glasses", "design": {"base": "Hf", "second": "Zr", "second_percent": 9, "third": "Ta", "third_percent": 7, "fourth": "Si", "fourth_percent": 9}, "nominal_atomic_percent": {"Hf": 24.71, "O": 67.05, "Si": 2.97, "Ta": 2.31, "Zr": 2.97}, "method": "One cell of this glass, which learned potentials quenched from the melt and DFT then relaxed. One cell's values scatter about the glass's. Springs kept the hot anions from pairing. So fast a quench leaves more disorder than a real glass has, and the composition may really crystallise or unmix. VASP then calculated the cells in r²SCAN+rVV10 at one k-point, without spin. A cell counts as relaxed if no force is over 0.15 eV/Å. A learned potential proposes how the ions follow a strain or a field, and directions in which it slides are pinned. That can leave one cell's modulus a fifth too high. The moduli are Voigt's averages, an upper bound. Neighbours are counted within 1.32 times the cation's usual distance to its three nearest anions, and their means are over the cations. The mean bond length averages each kind of bond's median. The formation energy is from the elements' crystals and molecules, whose runs had their own cutoff and k-meshes, with no correction. The electrons' responses are plain r²SCAN's. The spectrum is of independent electrons on a finer mesh, with the empty bands raised by HSE06's shift. Tauc's line is fitted where α is 30,000 to 200,000 per cm, and no gap is given where it ends well below the cells' lowest transitions. The index is at 633 nm, from ε∞ in a finite field, with that spectrum's dispersion.", "check_against_measurements": {"summary": "Against measurements on dense films and bulk glasses of oxides and oxynitrides, this method's mean error, and its root-mean-square error in a change, were: density 1% low and 5% (45 cases); Young's modulus 18% low and 21% (29 cases); index 1% high and 3% (34 cases); dielectric constant κ 3% low and 37% (76 cases); Tauc gap 13% low and 23% (31 cases, and 1 with no value). Over amorphous materials of all sorts, they were 1% high and 2% for 50 bond lengths, and 1% high and 13% for 53 coordination numbers. No formation energy or thermal conductivity was compared.", "properties": {"density": {"bar": "met", "least_change_taken_as_resolved": "12%"}, "Young's modulus": {"bar": "missed, with an error in a change of 21% (23% among films), against a bar of 11% and 64% for predicting no change", "least_change_taken_as_resolved": "26%"}, "refractive index": {"bar": "missed, with an error in a change of 4.1% among films, against a bar of 3.5% and 19% for predicting no change", "least_change_taken_as_resolved": "7%"}, "dielectric constant κ": {"bar": "missed, with an error in a change of 37% (45% among films), against a bar of 15% and 90% for predicting no change", "least_change_taken_as_resolved": "57%"}, "Tauc gap": {"bar": "missed, with an error in a change of 23%, against a bar of 9% and 39% for predicting no change", "least_change_taken_as_resolved": "26%"}, "mean bond length": {"bar": "missed, with an error in a change of 2.7% among films, against a bar of 2% and 22% for predicting no change", "least_change_taken_as_resolved": "4%"}, "mean coordination number": {"bar": "missed, with an error in a change of 13% (15% among films), against a bar of 10% and 69% for predicting no change", "least_change_taken_as_resolved": "17%"}}}, "atoms_in_the_cell": {"Hf": 24, "O": 65, "Si": 3, "Ta": 2, "Zr": 3}, "density_g_per_cm3": 8.672, "youngs_modulus_gpa": 146.235, "mean_coordination": 6.219, "mean_bond_length_angstrom": 2.073, "formation_energy_ev_per_atom": -3.63, "static_dielectric_constant": 18.086, "refractive_index": 2.086, "tauc_gap_ev": 5.084, "bulk_modulus_gpa": 136.406, "shear_modulus_gpa": 55.336, "electronic_dielectric_constant": 4.227, "hse06_gap_between_levels_at_gamma_ev": 4.74, "failures": [], "structure_from_the_learned_potential": {"cubic_cell_side_angstrom": 10.516, "positions_angstrom": {"Hf": [[3.62, 3.509, 2.898], [10.412, 10.462, 9.642], [9.287, 2.986, 7.291], [8.602, 5.185, 9.864], [1.745, 5.297, 7.809], [7.131, 9.301, 9.072], [6.705, 4.83, 2.646], [1.345, 8.344, 4.22], [9.745, 0.401, 4.974], [10.117, 8.105, 7.29], [4.39, 7.76, 6.623], [9.582, 2.717, 2.427], [4.021, 7.108, 3.384], [6.406, 1.294, 2.819], [4.266, 2.787, 7.559], [7.308, 7.885, 4.818], [3.48, 8.158, 10.31], [4.393, 1.167, 0.157], [2.591, 10.428, 7.751], [0.959, 5.436, 2.526], [6.8, 0.378, 6.423], [0.775, 2.867, 10.196], [7.772, 1.921, 9.949], [8.961, 9.577, 1.974]], "O": [[8.718, 7.243, 6.131], [0.163, 6.727, 3.994], [4.803, 5.319, 3.509], [6.086, 6.552, 6.349], [10.43, 4.19, 8.761], [8.61, 0.82, 3.062], [7.556, 3.062, 2.812], [0.379, 9.311, 5.772], [7.493, 5.373, 0.958], [7.591, 5.919, 4.106], [9.13, 3.161, 0.438], [0.559, 6.447, 6.711], [0.058, 3.974, 5.978], [5.128, 3.975, 1.442], [5.118, 2.572, 3.831], [3.651, 8.738, 8.455], [4.013, 0.944, 8.658], [9.823, 6.919, 9.144], [2.295, 4.243, 9.586], [2.77, 9.742, 3.629], [6.794, 9.85, 2.121], [8.092, 4.614, 6.506], [10.361, 8.766, 0.521], [6.896, 0.744, 8.511], [10.297, 6.067, 0.923], [5.339, 9.645, 10.367], [3.685, 9.687, 6.161], [8.97, 9.412, 8.357], [6.277, 1.657, 0.744], [0.197, 1.985, 3.98], [0.275, 1.546, 6.413], [0.3, 1.052, 0.993], [2.759, 9.975, 0.52], [2.764, 1.459, 6.222], [4.831, 7.956, 1.651], [2.938, 7.365, 5.105], [9.573, 1.641, 8.871], [1.003, 9.277, 8.388], [0.228, 9.838, 3.16], [7.286, 6.026, 8.606], [9.753, 4.482, 3.369], [8.463, 0.053, 0.098], [4.478, 6.329, 10.103], [5.259, 1.622, 6.339], [2.868, 5.055, 1.598], [3.349, 6.316, 7.558], [2.888, 2.261, 1.05], [2.545, 3.764, 6.804], [4.431, 0.643, 2.26], [2.609, 1.86, 3.765], [1.488, 1.234, 9.133], [4.68, 3.098, 9.583], [7.281, 8.148, 0.279], [7.842, 3.534, 8.774], [6.037, 0.162, 4.504], [6.238, 9.021, 7.28], [8.208, 9.691, 5.456], [1.774, 7.156, 10.056], [2.136, 7.286, 2.554], [2.044, 4.267, 4.058], [5.321, 8.098, 4.526], [8.307, 1.68, 6.024], [5.557, 4.234, 7.319], [8.38, 8.197, 3.173], [0.772, 3.586, 1.595]], "Si": [[6.74, 5.331, 7.228], [6.081, 8.845, 1.115], [0.214, 7.281, 10.459]], "Ta": [[1.493, 2.716, 5.334], [3.962, 4.642, 0.059]], "Zr": [[2.048, 0.48, 2.126], [4.055, 0.581, 4.678], [9.453, 5.544, 5.137]]}}, "structure_relaxed_by_dft": {"cubic_cell_side_angstrom": 10.499, "positions_angstrom": {"Hf": [[3.604, 3.5, 2.887], [10.399, 10.446, 9.62], [9.272, 2.993, 7.285], [8.592, 5.182, 9.868], [1.722, 5.284, 7.798], [7.124, 9.276, 9.061], [6.675, 4.816, 2.663], [1.327, 8.334, 4.203], [9.726, 0.408, 4.973], [10.094, 8.102, 7.269], [4.375, 7.742, 6.609], [9.566, 2.71, 2.424], [3.994, 7.101, 3.376], [6.404, 1.299, 2.821], [4.252, 2.776, 7.552], [7.287, 7.882, 4.818], [3.473, 8.131, 10.298], [4.392, 1.158, 0.155], [2.591, 10.403, 7.736], [0.952, 5.421, 2.52], [6.792, 0.389, 6.422], [0.778, 2.854, 10.184], [7.757, 1.925, 9.934], [8.945, 9.564, 1.958]], "O": [[8.696, 7.238, 6.122], [0.165, 6.714, 3.98], [4.774, 5.31, 3.501], [6.071, 6.541, 6.339], [10.419, 4.198, 8.753], [8.597, 0.82, 3.056], [7.55, 3.06, 2.81], [0.39, 9.31, 5.759], [7.466, 5.353, 0.972], [7.575, 5.924, 4.094], [9.119, 3.168, 0.436], [0.551, 6.445, 6.687], [0.067, 3.975, 5.979], [5.118, 3.95, 1.442], [5.114, 2.583, 3.82], [3.652, 8.717, 8.444], [4.013, 0.932, 8.644], [9.796, 6.924, 9.112], [2.31, 4.216, 9.562], [2.779, 9.706, 3.612], [6.781, 9.836, 2.123], [8.075, 4.608, 6.494], [10.35, 8.749, 0.517], [6.89, 0.748, 8.5], [10.27, 6.042, 0.901], [5.338, 9.63, 10.354], [3.678, 9.662, 6.146], [8.959, 9.419, 8.335], [6.275, 1.645, 0.754], [0.188, 1.992, 3.984], [0.285, 1.537, 6.415], [0.286, 1.053, 0.984], [2.753, 9.946, 0.518], [2.766, 1.45, 6.223], [4.822, 7.934, 1.649], [2.914, 7.356, 5.094], [9.568, 1.653, 8.863], [1.003, 9.253, 8.371], [0.234, 9.835, 3.147], [7.277, 6.027, 8.601], [9.74, 4.471, 3.368], [8.443, 0.051, 0.092], [4.491, 6.323, 10.077], [5.244, 1.621, 6.325], [2.861, 5.047, 1.582], [3.327, 6.302, 7.543], [2.872, 2.242, 1.037], [2.545, 3.762, 6.785], [4.418, 0.655, 2.267], [2.599, 1.857, 3.768], [1.495, 1.227, 9.115], [4.696, 3.072, 9.578], [7.285, 8.13, 0.292], [7.828, 3.538, 8.759], [6.039, 0.167, 4.499], [6.23, 9.006, 7.264], [8.201, 9.68, 5.464], [1.769, 7.125, 10.014], [2.119, 7.281, 2.524], [2.033, 4.273, 4.05], [5.302, 8.083, 4.513], [8.302, 1.684, 6.022], [5.538, 4.226, 7.32], [8.385, 8.199, 3.181], [0.782, 3.57, 1.599]], "Si": [[6.726, 5.323, 7.226], [6.073, 8.825, 1.122], [0.212, 7.265, 10.427]], "Ta": [[1.5, 2.711, 5.334], [3.972, 4.63, 0.05]], "Zr": [[2.043, 0.468, 2.126], [4.055, 0.568, 4.666], [9.441, 5.544, 5.131]]}}, "run_times": ["melt and quench on the learned potential PET-MAD-S 1.6 (with VASP's single points, to correct its pressure), 6 runs (97 to 101 atoms): 3,054 to 8,871 s each on 4 vCPUs (AMD EPYC, Intel Xeon).", "r²SCAN+rVV10 relaxation in VASP, 6 runs (97 to 101 atoms): 237 to 533 s each on 16 vCPUs (AMD EPYC, Intel Xeon).", "r²SCAN response to a field in VASP, 4 runs (97 to 100 atoms): 879 to 2,095 s each on 16 vCPUs (AMD EPYC).", "r²SCAN+rVV10 force constants in VASP, 4 runs (97 to 100 atoms): 489 to 1,991 s each on 16 vCPUs (AMD EPYC, Intel Xeon).", "r²SCAN+rVV10 elastic constants in VASP, 6 runs (97 to 101 atoms): 714 to 1,346 s each on 16 vCPUs (AMD EPYC, Intel Xeon).", "HSE06 levels in VASP, 4 runs (97 to 100 atoms): 195 to 308 s each on 16 vCPUs (AMD EPYC, Intel Xeon).", "r²SCAN optical spectrum in VASP, 4 runs (97 to 100 atoms): 446 to 883 s each on 16 vCPUs (AMD EPYC, Intel Xeon)."]}